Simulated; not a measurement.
{"material": "MoPt₂Si₃ on ZnTe(110)", "family": "metallic compounds on III–V and II–VI semiconductors", "design": {"semiconductor": "ZnTe", "face": "(110)", "contact": "MoPt2Si3"}, "name": "MoPt₂Si₃ on ZnTe(110)", "semiconductor": "ZnTe", "semiconductor_face": "(110)", "contact": "MoPt2Si3", "contact_structure": "relaxed from COD 1563776", "contact_space_group": "Pmc2_1", "spin": "none, so any magnetic order is left out", "terminating_element": null, "segregated_element": null, "method": "Periodic cells of alternating semiconductor and contact, each with two interfaces and its own orientation of the contact, which takes the strain. The learned potential PET-MAD chose each cell's endings and arrangement. Our DFT code then relaxed all but the semiconductor's middle in r²SCAN (PAW, 480 eV). A barrier joins r²SCAN's Fermi level to the bulk's HSE06 band edges through the electrostatic potential in that middle, with spin–orbit coupling in the valence edge. It and the interface energy are means of the cell's two interfaces. The interface energy is against the bulk semiconductor and the strained contact, whose strain energy is the learned potential's, at the chemical potentials given, which are in the middle of any range that is left free, and against the pure element for any added atoms. That with no reservoir has each cell at the potentials that favour it least, of those that the two crystals allow. A relaxation has settled once its forces are under 0.12 eV/Å and the next step promises under 0.03 eV, or once they are under 0.35 eV/Å and two steps have gained under 0.03 eV.", "check_against_measurements": {"summary": "This method failed its comparison with measurements on such contacts. Against 47 published barriers of cleanly laid contacts on III–V crystals, nearly all pure metals and two on an antimony-covered face, it was 0.30 eV off (root mean square), and 0.19 eV too low on average. The difference between two contacts on one crystal was 0.22 eV off, which is worse than the 0.17 eV of predicting none, though the difference between two semiconductors under one metal did beat that. These compounds, the ordered alloys and interface energies are unchecked. So these values are this method's, and aren't known to be a real contact's.", "properties": {}}, "notes": ["every interface is clean and at 0 K; the search lets the outer 3 to 4 Å of each crystal mix, which for a reactive metal can take up most or all of the contact, as that may be only 11 Å thick", "the search is short and can miss the lowest arrangement, and the barriers have no image lowering or band bending", "the k-mesh is shifted to leave out the zone's centre, so states at a band's very edge aren't sampled; a negative barrier means that the Fermi level lies in the band, and its size is rough", "VASP supplied the band edges' small steps from the k-mesh to the true extrema, and the spin–orbit shift", "the comparison with measurements above has no II–VI crystal; in a separate one, electron barriers on ZnS, ZnTe and CdTe were nearly 0.4 eV too low"], "electron_barrier_eV": 1.3, "hole_barrier_eV": 0.66, "hse06_band_gap_eV": 1.96, "interface_energy_J_per_m2": 1.11, "interface_energy_with_no_reservoir_J_per_m2": 2.0, "values_are": "means over the cells", "cells_without_a_result": 0, "barrier_standard_error_eV": 0.11, "barrier_standard_error_is": "from these cells' scatter", "chemical_potentials_against_the_elements_eV": {"Zn": -0.57, "Te": -0.57, "Mo": -1.29, "Pt": -0.65, "Si": -0.43}, "cells": [{"contact_face": "(011)", "contact_strains_percent": [1.3, -6.9], "area_angstrom2": 105.8, "formula": "Mo12Pt35Si42Te48Zn47", "electron_barrier_eV": 1.19, "hole_barrier_eV": 0.77, "interface_energy_J_per_m2": 1.09, "k_mesh": [4, 4, 1], "largest_force_eV_per_angstrom": 0.119, "relaxation_settled": true, "thickest_mixed_layer_angstrom": 0.1, "contact_atoms": 89, "contact_atoms_over_3.6_angstrom_from_the_semiconductors": 55, "structure_from_the_learned_potential": {"lattice_angstrom": [[8.647, 6.115, 0.0], [-8.647, 6.115, 0.0], [-3.057, -1.275, 38.122]], "species": ["Si", "Si", "Si", "Mo", "Mo", "Mo", "Si", "Si", "Si", "Si", "Si", "Pt", "Pt", "Si", "Pt", "Pt", "Si", "Pt", "Pt", "Pt", "Si", "Si", "Pt", "Pt", "Zn", "Zn", "Pt", "Zn", "Te", "Te", "Te", "Te", "Te", "Te", "Te", "Te", "Zn", "Zn", "Zn", "Zn", "Zn", "Zn", "Zn", "Te", "Te", "Te", "Zn", "Te", "Te", "Te", "Te", "Te", "Zn", "Zn", "Zn", "Zn", "Te", "Te", "Te", "Te", "Zn", "Zn", "Zn", "Zn", "Te", "Te", "Te", "Te", "Zn", "Zn", "Zn", "Zn", "Te", "Te", "Te", "Te", "Zn", "Zn", "Zn", "Zn", "Te", "Te", "Te", "Te", "Zn", "Zn", "Zn", "Zn", "Te", "Te", "Te", "Te", "Zn", "Zn", "Zn", "Zn", "Te", "Te", "Te", "Zn", "Zn", "Zn", "Te", "Zn", "Zn", "Zn", "Zn", "Te", "Zn", "Te", "Te", "Te", "Te", "Te", "Te", "Zn", "Te", "Zn", "Zn", "Zn", "Pt", "Pt", "Pt", "Pt", "Si", "Si", "Si", "Si", "Pt", "Pt", "Pt", "Si", "Pt", "Si", "Pt", "Pt", "Pt", "Pt", "Pt", "Si", "Si", "Si", "Si", "Si", "Mo", "Si", "Mo", "Mo", "Si", "Si", "Si", "Mo", "Mo", "Mo", "Si", "Si", "Si", "Si", "Si", "Si", "Pt", "Pt", "Pt", "Pt", "Pt", "Pt", "Si", "Si", "Si", "Pt", "Pt", "Pt", "Pt", "Pt", "Pt", "Si", "Si", "Si", "Si", "Si", "Si", "Mo", "Mo", "Mo"], "cartesian_positions_angstrom": [[-0.16, 1.672, -16.063], [-3.013, 3.723, -16.024], [-5.903, 5.736, -15.986], [-4.507, 7.732, -15.519], [1.236, 3.659, -15.496], [-1.604, 5.694, -15.464], [-2.042, 8.131, -15.275], [0.858, 6.109, -15.257], [3.682, 4.081, -15.286], [3.817, 7.3, -14.882], [0.997, 9.383, -14.78], [6.12, 7.541, -14.876], [3.373, 9.614, -14.82], [6.688, 5.254, -14.757], [0.373, 11.637, -14.708], [-3.195, 9.673, -13.827], [2.328, 2.138, -13.8], [-0.175, 7.641, -13.76], [2.707, 5.631, -13.742], [-0.16, 1.949, -13.65], [-3.401, 6.126, -13.612], [-0.341, 4.445, -13.56], [-2.673, 3.893, -13.533], [-5.745, 5.97, -13.525], [4.881, 5.554, -12.284], [3.454, 9.785, -12.3], [1.452, 3.609, -12.205], [-8.113, 5.854, -12.177], [-2.281, 7.917, -11.995], [-2.265, 1.717, -11.892], [1.89, 7.54, -11.874], [-6.043, 7.369, -11.17], [-0.089, 4.773, -9.964], [-0.025, 10.69, -9.864], [-4.339, 4.488, -9.746], [4.391, 4.743, -9.716], [-2.217, 9.212, -9.599], [-2.088, 3.12, -9.59], [2.115, 9.157, -9.564], [2.12, 3.461, -9.54], [0.042, 12.2, -7.606], [-0.003, 6.063, -7.598], [-4.39, 6.101, -7.587], [2.141, 1.596, -7.589], [-2.18, 7.59, -7.562], [-2.097, 1.514, -7.53], [4.376, 6.165, -7.512], [2.145, 7.585, -7.507], [-4.324, 4.586, -5.405], [0.0, 10.701, -5.405], [0.0, 4.586, -5.405], [4.324, 4.586, -5.405], [-2.162, 9.172, -5.405], [2.162, 3.057, -5.405], [2.162, 9.172, -5.405], [-2.162, 3.057, -5.405], [-2.162, 7.643, -3.243], [2.162, 1.529, -3.243], [2.162, 7.643, -3.243], [-2.162, 1.529, -3.243], [-8.647, 6.115, -3.243], [4.324, 6.115, -3.243], [-4.324, 6.115, -3.243], [0.0, 6.115, -3.243], [0.0, 10.701, -1.081], [4.324, 4.586, -1.081], [-4.324, 4.586, -1.081], [0.0, 4.586, -1.081], [2.162, 3.057, -1.081], [-2.162, 3.057, -1.081], [-2.162, 9.172, -1.081], [2.162, 9.172, -1.081], [2.162, 1.529, 1.081], [-2.162, 1.529, 1.081], [-2.162, 7.643, 1.081], [2.162, 7.643, 1.081], [4.324, 6.115, 1.081], [0.0, 6.115, 1.081], [-8.647, 6.115, 1.081], [-4.324, 6.115, 1.081], [4.324, 4.586, 3.243], [0.0, 4.586, 3.243], [0.0, 10.701, 3.243], [-4.324, 4.586, 3.243], [-2.162, 3.057, 3.243], [2.162, 9.172, 3.243], [2.162, 3.057, 3.243], [-2.162, 9.172, 3.243], [-2.162, 1.529, 5.405], [2.162, 7.643, 5.405], [2.162, 1.529, 5.405], [-2.162, 7.643, 5.405], [0.0, 6.115, 5.405], [-4.324, 6.115, 5.405], [4.324, 6.115, 5.405], [0.0, 0.0, 5.405], [-4.312, 4.52, 7.484], [4.333, 4.57, 7.533], [-0.032, 4.552, 7.55], [-2.147, 9.213, 7.552], [2.154, 3.074, 7.559], [2.131, 9.167, 7.562], [0.003, 10.731, 7.614], [-2.146, 2.947, 7.641], [-4.315, 6.354, 9.311], [4.498, 6.145, 9.627], [-0.018, 6.112, 9.642], [2.189, 7.552, 9.659], [-0.076, 0.142, 9.717], [2.16, 1.61, 9.762], [-2.128, 7.679, 9.899], [-2.158, 1.684, 9.934], [-4.429, 4.623, 11.461], [4.564, 4.576, 11.744], [-0.011, 10.573, 11.804], [1.834, 8.689, 12.042], [-0.146, 4.606, 12.094], [2.713, 2.616, 12.235], [-3.051, 7.081, 12.359], [3.503, 6.6, 12.96], [1.014, 6.585, 13.44], [-2.541, 4.405, 13.556], [0.415, 2.263, 13.574], [-5.388, 6.43, 13.579], [-7.758, 6.074, 13.647], [-1.948, 2.025, 13.692], [-4.898, 4.163, 13.967], [-0.62, 7.881, 14.47], [-0.702, 10.376, 14.463], [2.556, 8.436, 14.526], [5.482, 6.329, 14.552], [-3.107, 9.699, 14.683], [3.045, 2.848, 14.816], [2.287, 5.087, 14.835], [-2.922, 7.161, 14.82], [-0.116, 4.703, 15.016], [-6.615, 4.967, 15.663], [-0.616, 0.803, 15.701], [-3.54, 2.917, 15.696], [0.81, 2.774, 16.007], [-2.248, 5.024, 15.989], [-5.098, 6.908, 16.041], [3.765, 7.156, 16.352], [0.857, 9.194, 16.437], [1.268, 6.749, 16.482], [6.65, 5.151, 16.519], [4.187, 4.733, 16.548], [-1.579, 8.821, 16.612], [-4.617, 4.543, 17.253], [-7.466, 6.573, 17.299], [-1.676, 2.484, 17.229], [-3.226, 6.534, 17.764], [2.58, 2.442, 17.815], [-0.322, 4.458, 17.829], [2.111, 4.878, 17.911], [-0.768, 6.893, 17.901], [-3.64, 8.967, 17.962], [2.267, 8.099, 18.398], [-0.595, 10.168, 18.495], [5.133, 6.125, 18.45], [4.622, 8.455, 18.407], [1.799, 10.442, 18.436], [7.509, 6.394, 18.486], [1.02, 6.385, 19.408], [-1.86, 8.391, 19.459], [3.904, 4.366, 19.434], [-2.021, 5.136, 19.604], [-4.889, 7.169, 19.643], [0.841, 3.052, 19.614], [-4.394, 4.824, 19.761], [-7.282, 6.816, 19.747], [-1.558, 2.754, 19.757], [3.583, 6.974, 20.512], [0.714, 8.999, 20.536], [6.477, 4.876, 20.604], [-3.7, 2.78, 20.943], [-6.552, 4.795, 20.963], [-0.807, 0.728, 20.952], [2.28, 5.091, 21.308], [-0.581, 7.151, 21.34], [-3.499, 9.18, 21.393], [-0.205, 4.666, 21.328], [-3.044, 6.707, 21.418], [2.684, 2.621, 21.349]]}, "structure_relaxed_in_r2scan": {"lattice_angstrom": [[8.647, 6.115, 0.0], [-8.647, 6.115, 0.0], [-3.04, -1.264, 38.17]], "species": ["Si", "Si", "Si", "Mo", "Mo", "Mo", "Si", "Si", "Si", "Si", "Si", "Pt", "Pt", "Si", "Pt", "Pt", "Si", "Pt", "Pt", "Pt", "Si", "Si", "Pt", "Pt", "Zn", "Zn", "Pt", "Zn", "Te", "Te", "Te", "Te", "Te", "Te", "Te", "Te", "Zn", "Zn", "Zn", "Zn", "Zn", "Zn", "Zn", "Te", "Te", "Te", "Zn", "Te", "Te", "Te", "Te", "Te", "Zn", "Zn", "Zn", "Zn", "Te", "Te", "Te", "Te", "Zn", "Zn", "Zn", "Zn", "Te", "Te", "Te", "Te", "Zn", "Zn", "Zn", "Zn", "Te", "Te", "Te", "Te", "Zn", "Zn", "Zn", "Zn", "Te", "Te", "Te", "Te", "Zn", "Zn", "Zn", "Zn", "Te", "Te", "Te", "Te", "Zn", "Zn", "Zn", "Zn", "Te", "Te", "Te", "Zn", "Zn", "Zn", "Te", "Zn", "Zn", "Zn", "Zn", "Te", "Zn", "Te", "Te", "Te", "Te", "Te", "Te", "Zn", "Te", "Zn", "Zn", "Zn", "Pt", "Pt", "Pt", "Pt", "Si", "Si", "Si", "Si", "Pt", "Pt", "Pt", "Si", "Pt", "Si", "Pt", "Pt", "Pt", "Pt", "Pt", "Si", "Si", "Si", "Si", "Si", "Mo", "Si", "Mo", "Mo", "Si", "Si", "Si", "Mo", "Mo", "Mo", "Si", "Si", "Si", "Si", "Si", "Si", "Pt", "Pt", "Pt", "Pt", "Pt", "Pt", "Si", "Si", "Si", "Pt", "Pt", "Pt", "Pt", "Pt", "Pt", "Si", "Si", "Si", "Si", "Si", "Si", "Mo", "Mo", "Mo"], "cartesian_positions_angstrom": [[-0.185, 1.645, -16.07], [-3.028, 3.701, -16.034], [-5.919, 5.717, -16.012], [-4.507, 7.727, -15.543], [1.237, 3.649, -15.523], [-1.607, 5.694, -15.497], [-2.058, 8.123, -15.258], [0.826, 6.102, -15.258], [3.681, 4.064, -15.269], [3.823, 7.31, -14.883], [1.004, 9.358, -14.808], [6.134, 7.533, -14.915], [3.351, 9.606, -14.904], [6.687, 5.259, -14.754], [0.368, 11.601, -14.736], [-3.192, 9.679, -13.812], [2.344, 2.127, -13.814], [-0.196, 7.669, -13.753], [2.674, 5.633, -13.759], [-0.107, 1.912, -13.655], [-3.406, 6.158, -13.659], [-0.4, 4.323, -13.596], [-2.723, 3.918, -13.554], [-5.731, 5.957, -13.567], [4.89, 5.543, -12.294], [3.432, 9.762, -12.378], [1.479, 3.632, -12.234], [-8.059, 5.783, -12.22], [-2.305, 7.917, -12.004], [-2.254, 1.736, -11.898], [1.868, 7.53, -11.905], [-5.967, 7.375, -11.189], [-0.093, 4.779, -9.967], [-0.015, 10.69, -9.876], [-4.328, 4.507, -9.718], [4.387, 4.729, -9.701], [-2.214, 9.221, -9.575], [-2.077, 3.119, -9.62], [2.136, 9.203, -9.517], [2.097, 3.431, -9.55], [0.042, 12.203, -7.625], [0.014, 6.051, -7.615], [-4.382, 6.094, -7.594], [2.148, 1.592, -7.578], [-2.166, 7.583, -7.55], [-2.09, 1.527, -7.534], [4.396, 6.165, -7.521], [2.155, 7.579, -7.502], [-4.324, 4.586, -5.405], [0.0, 10.701, -5.405], [0.0, 4.586, -5.405], [4.324, 4.586, -5.405], [-2.162, 9.172, -5.405], [2.162, 3.057, -5.405], [2.162, 9.172, -5.405], [-2.162, 3.057, -5.405], [-2.162, 7.643, -3.243], [2.162, 1.529, -3.243], [2.162, 7.643, -3.243], [-2.162, 1.529, -3.243], [-8.647, 6.115, -3.243], [4.324, 6.115, -3.243], [-4.324, 6.115, -3.243], [0.0, 6.115, -3.243], [0.0, 10.701, -1.081], [4.324, 4.586, -1.081], [-4.324, 4.586, -1.081], [0.0, 4.586, -1.081], [2.162, 3.057, -1.081], [-2.162, 3.057, -1.081], [-2.162, 9.172, -1.081], [2.162, 9.172, -1.081], [2.162, 1.529, 1.081], [-2.162, 1.529, 1.081], [-2.162, 7.643, 1.081], [2.162, 7.643, 1.081], [4.324, 6.115, 1.081], [0.0, 6.115, 1.081], [-8.647, 6.115, 1.081], [-4.324, 6.115, 1.081], [4.324, 4.586, 3.243], [0.0, 4.586, 3.243], [0.0, 10.701, 3.243], [-4.324, 4.586, 3.243], [-2.162, 3.057, 3.243], [2.162, 9.172, 3.243], [2.162, 3.057, 3.243], [-2.162, 9.172, 3.243], [-2.162, 1.529, 5.405], [2.162, 7.643, 5.405], [2.162, 1.529, 5.405], [-2.162, 7.643, 5.405], [0.0, 6.115, 5.405], [-4.324, 6.115, 5.405], [4.324, 6.115, 5.405], [0.0, 0.0, 5.405], [-4.32, 4.524, 7.488], [4.342, 4.581, 7.546], [-0.029, 4.549, 7.527], [-2.134, 9.219, 7.56], [2.159, 3.084, 7.557], [2.118, 9.161, 7.581], [0.009, 10.752, 7.634], [-2.149, 2.96, 7.63], [-4.306, 6.366, 9.307], [4.506, 6.163, 9.652], [-0.043, 6.085, 9.636], [2.179, 7.533, 9.66], [-0.061, 0.194, 9.748], [2.187, 1.654, 9.759], [-2.125, 7.669, 9.903], [-2.16, 1.719, 9.915], [-4.522, 4.691, 11.505], [4.688, 4.601, 11.787], [-0.013, 10.608, 11.813], [1.762, 8.654, 12.042], [-0.156, 4.58, 12.084], [2.784, 2.625, 12.27], [-3.015, 6.989, 12.38], [3.494, 6.592, 12.961], [1.006, 6.579, 13.421], [-2.544, 4.395, 13.541], [0.401, 2.254, 13.588], [-5.434, 6.425, 13.564], [-7.777, 6.063, 13.7], [-1.94, 2.06, 13.685], [-4.877, 4.161, 14.013], [-0.672, 7.885, 14.381], [-0.763, 10.39, 14.458], [2.554, 8.438, 14.504], [5.521, 6.319, 14.481], [-3.153, 9.635, 14.689], [3.039, 2.843, 14.824], [2.29, 5.079, 14.789], [-2.942, 7.133, 14.834], [-0.132, 4.762, 15.028], [-6.578, 4.935, 15.689], [-0.616, 0.815, 15.725], [-3.526, 2.869, 15.696], [0.802, 2.807, 16.012], [-2.266, 5.016, 16.002], [-5.099, 6.904, 16.05], [3.76, 7.113, 16.308], [0.845, 9.153, 16.392], [1.263, 6.707, 16.486], [6.65, 5.138, 16.497], [4.207, 4.705, 16.541], [-1.599, 8.813, 16.598], [-4.614, 4.508, 17.279], [-7.465, 6.554, 17.318], [-1.68, 2.473, 17.263], [-3.227, 6.518, 17.773], [2.575, 2.42, 17.794], [-0.32, 4.46, 17.81], [2.126, 4.862, 17.914], [-0.775, 6.896, 17.89], [-3.653, 8.937, 17.946], [2.258, 8.092, 18.39], [-0.598, 10.145, 18.482], [5.128, 6.097, 18.46], [4.618, 8.416, 18.412], [1.775, 10.435, 18.439], [7.505, 6.368, 18.498], [1.021, 6.378, 19.411], [-1.864, 8.39, 19.452], [3.902, 4.341, 19.44], [-2.004, 5.155, 19.638], [-4.872, 7.187, 19.677], [0.87, 3.085, 19.647], [-4.381, 4.829, 19.756], [-7.268, 6.842, 19.752], [-1.536, 2.773, 19.748], [3.596, 6.969, 20.526], [0.728, 9.004, 20.537], [6.481, 4.883, 20.628], [-3.69, 2.785, 20.961], [-6.539, 4.804, 20.964], [-0.791, 0.743, 20.966], [2.287, 5.088, 21.356], [-0.584, 7.142, 21.353], [-3.498, 9.174, 21.441], [-0.196, 4.658, 21.395], [-3.051, 6.701, 21.452], [2.684, 2.617, 21.419]]}}, {"contact_face": "(011)", "contact_strains_percent": [1.3, -6.9], "area_angstrom2": 105.8, "formula": "Mo12Pt34Si41Te48Zn47", "electron_barrier_eV": 1.41, "hole_barrier_eV": 0.55, "interface_energy_J_per_m2": 1.13, "rough_electron_barriers_at_the_semiconductors_upper_and_lower_faces_from_the_field_in_its_middle_eV": [1.34, 1.48], "k_mesh": [4, 4, 1], "largest_force_eV_per_angstrom": 0.084, "relaxation_settled": true, "thickest_mixed_layer_angstrom": 0.0, "contact_atoms": 87, "contact_atoms_over_3.6_angstrom_from_the_semiconductors": 53, "structure_from_the_learned_potential": {"lattice_angstrom": [[8.647, 6.115, 0.0], [-8.647, 6.115, 0.0], [1.37, 4.943, 37.997]], "species": ["Mo", "Mo", "Mo", "Si", "Si", "Si", "Mo", "Mo", "Mo", "Si", "Si", "Si", "Si", "Pt", "Si", "Pt", "Pt", "Si", "Si", "Pt", "Pt", "Pt", "Si", "Pt", "Pt", "Pt", "Zn", "Zn", "Zn", "Zn", "Te", "Te", "Te", "Te", "Te", "Te", "Te", "Te", "Zn", "Zn", "Zn", "Zn", "Zn", "Zn", "Zn", "Te", "Te", "Zn", "Te", "Te", "Te", "Te", "Te", "Te", "Zn", "Zn", "Zn", "Zn", "Te", "Te", "Te", "Te", "Zn", "Zn", "Zn", "Zn", "Te", "Te", "Te", "Te", "Zn", "Zn", "Zn", "Zn", "Te", "Te", "Te", "Te", "Zn", "Zn", "Zn", "Zn", "Te", "Te", "Te", "Te", "Zn", "Zn", "Zn", "Zn", "Te", "Te", "Te", "Te", "Zn", "Zn", "Zn", "Zn", "Te", "Zn", "Te", "Zn", "Te", "Zn", "Te", "Zn", "Zn", "Zn", "Zn", "Te", "Zn", "Te", "Te", "Te", "Te", "Te", "Te", "Zn", "Te", "Zn", "Zn", "Pt", "Pt", "Pt", "Pt", "Si", "Si", "Si", "Pt", "Pt", "Pt", "Si", "Si", "Si", "Pt", "Pt", "Pt", "Pt", "Pt", "Pt", "Si", "Si", "Si", "Mo", "Mo", "Mo", "Si", "Si", "Si", "Si", "Si", "Si", "Mo", "Mo", "Mo", "Si", "Si", "Si", "Si", "Si", "Si", "Pt", "Pt", "Pt", "Pt", "Pt", "Pt", "Si", "Si", "Si", "Pt", "Pt", "Pt", "Pt", "Pt", "Pt", "Si", "Si", "Si", "Si", "Si", "Si"], "cartesian_positions_angstrom": [[-3.266, 3.48, -16.811], [-6.16, 5.545, -16.771], [-0.412, 1.416, -16.744], [-3.143, 9.832, -16.065], [2.606, 5.715, -16.036], [-0.207, 7.748, -16.058], [-1.652, 5.798, -15.59], [-4.54, 7.835, -15.584], [1.248, 3.705, -15.558], [-1.203, 3.351, -15.352], [-4.059, 5.4, -15.343], [1.648, 1.291, -15.285], [4.414, 8.242, -14.918], [2.048, 8.031, -14.867], [1.472, 10.338, -14.795], [-0.837, 9.888, -14.834], [4.86, 5.946, -14.805], [7.263, 6.098, -14.766], [-2.296, 7.802, -14.321], [-5.817, 5.87, -13.834], [-0.208, 1.798, -13.811], [-3.036, 3.837, -13.811], [2.922, 3.29, -13.61], [2.196, 5.532, -13.584], [-3.413, 9.673, -13.55], [-0.184, 7.276, -13.443], [-0.27, 4.733, -13.379], [3.148, 9.58, -12.893], [4.605, 5.805, -12.228], [-3.967, 5.584, -12.013], [-2.327, 1.892, -11.98], [1.881, 1.532, -11.97], [1.957, 7.544, -11.733], [-2.373, 7.738, -11.659], [-0.003, 4.673, -9.952], [-0.003, 10.869, -9.884], [4.33, 4.655, -9.784], [-4.332, 4.522, -9.612], [-2.06, 3.11, -9.624], [2.107, 3.182, -9.62], [-2.08, 9.386, -9.494], [2.012, 9.312, -9.452], [-0.013, 6.021, -7.65], [0.011, 12.176, -7.608], [4.334, 6.126, -7.571], [-6.495, 7.655, -7.571], [6.51, 7.621, -7.552], [-4.328, 6.157, -7.535], [-2.14, 7.628, -7.546], [2.13, 7.589, -7.51], [-4.324, 4.586, -5.405], [0.0, 10.701, -5.405], [0.0, 4.586, -5.405], [4.324, 4.586, -5.405], [-2.162, 9.172, -5.405], [2.162, 3.057, -5.405], [2.162, 9.172, -5.405], [-2.162, 3.057, -5.405], [-2.162, 7.643, -3.243], [2.162, 1.529, -3.243], [2.162, 7.643, -3.243], [-2.162, 1.529, -3.243], [-8.647, 6.115, -3.243], [4.324, 6.115, -3.243], [-4.324, 6.115, -3.243], [0.0, 6.115, -3.243], [0.0, 10.701, -1.081], [4.324, 4.586, -1.081], [-4.324, 4.586, -1.081], [0.0, 4.586, -1.081], [2.162, 3.057, -1.081], [-2.162, 3.057, -1.081], [-2.162, 9.172, -1.081], [2.162, 9.172, -1.081], [2.162, 1.529, 1.081], [-2.162, 1.529, 1.081], [-2.162, 7.643, 1.081], [2.162, 7.643, 1.081], [4.324, 6.115, 1.081], [0.0, 6.115, 1.081], [-8.647, 6.115, 1.081], [-4.324, 6.115, 1.081], [4.324, 4.586, 3.243], [0.0, 4.586, 3.243], [0.0, 10.701, 3.243], [-4.324, 4.586, 3.243], [-2.162, 3.057, 3.243], [2.162, 9.172, 3.243], [2.162, 3.057, 3.243], [-2.162, 9.172, 3.243], [-2.162, 1.529, 5.405], [2.162, 7.643, 5.405], [2.162, 1.529, 5.405], [-2.162, 7.643, 5.405], [0.0, 6.115, 5.405], [-4.324, 6.115, 5.405], [4.324, 6.115, 5.405], [0.0, 0.0, 5.405], [0.029, 4.468, 7.42], [2.164, 9.244, 7.493], [-4.3, 4.595, 7.563], [-2.181, 9.214, 7.555], [-0.007, 10.723, 7.572], [-2.167, 3.028, 7.57], [4.291, 4.569, 7.59], [2.191, 2.916, 7.746], [0.042, 6.22, 9.34], [4.289, 6.274, 9.608], [-8.558, 6.157, 9.686], [2.151, 7.769, 9.677], [-4.353, 6.085, 9.744], [-2.173, 7.615, 9.706], [-2.11, 1.528, 9.766], [-6.423, 7.607, 10.136], [0.417, 4.481, 11.222], [-4.234, 4.299, 11.757], [4.028, 4.686, 11.853], [-1.72, 3.132, 11.879], [-0.253, 10.826, 11.98], [1.283, 6.777, 12.116], [-1.805, 8.358, 12.166], [2.187, 1.868, 13.349], [6.117, 4.825, 13.468], [3.598, 6.767, 13.484], [0.478, 8.711, 13.48], [2.811, 9.073, 13.711], [5.961, 7.233, 13.912], [-7.798, 6.122, 13.863], [-0.568, 2.179, 14.006], [-5.273, 5.316, 14.038], [-2.694, 4.068, 14.16], [-4.435, 7.67, 14.445], [1.249, 3.805, 14.456], [-1.454, 5.987, 14.483], [-2.149, 8.221, 14.606], [0.892, 6.156, 14.618], [3.69, 4.06, 14.629], [7.48, 6.017, 15.534], [1.328, 10.382, 15.555], [4.355, 8.209, 15.591], [0.089, 8.262, 15.834], [3.025, 6.166, 15.838], [-2.742, 10.274, 15.84], [-0.522, 4.292, 16.302], [2.391, 2.273, 16.308], [-3.386, 6.296, 16.326], [-5.839, 5.949, 16.355], [-0.038, 1.841, 16.389], [-2.968, 3.869, 16.487], [5.458, 6.521, 17.065], [-0.398, 10.548, 17.173], [2.435, 8.63, 17.091], [4.008, 4.544, 17.554], [-1.801, 8.591, 17.588], [1.104, 6.585, 17.567], [-1.324, 6.175, 17.704], [1.559, 4.152, 17.69], [-4.229, 8.207, 17.706], [-1.453, 2.936, 18.304], [-7.214, 7.031, 18.306], [-4.358, 4.981, 18.312], [4.789, 8.728, 18.319], [7.676, 6.704, 18.291], [1.932, 10.781, 18.313], [-0.206, 4.705, 19.225], [2.673, 2.684, 19.244], [-3.098, 6.73, 19.232], [2.79, 5.913, 19.441], [-2.959, 9.99, 19.433], [-0.09, 7.919, 19.436], [5.188, 6.224, 19.552], [-0.556, 10.304, 19.578], [2.284, 8.262, 19.576], [-2.792, 4.127, 20.377], [0.101, 2.09, 20.355], [-5.654, 6.159, 20.375], [4.468, 8.278, 20.769], [7.353, 6.252, 20.746], [1.617, 10.313, 20.799], [-1.493, 5.932, 21.204], [1.393, 3.898, 21.21], [-4.382, 8.027, 21.182]]}, "structure_relaxed_in_r2scan": {"lattice_angstrom": [[8.647, 6.115, 0.0], [-8.647, 6.115, 0.0], [1.343, 4.91, 38.044]], "species": ["Mo", "Mo", "Mo", "Si", "Si", "Si", "Mo", "Mo", "Mo", "Si", "Si", "Si", "Si", "Pt", "Si", "Pt", "Pt", "Si", "Si", "Pt", "Pt", "Pt", "Si", "Pt", "Pt", "Pt", "Zn", "Zn", "Zn", "Zn", "Te", "Te", "Te", "Te", "Te", "Te", "Te", "Te", "Zn", "Zn", "Zn", "Zn", "Zn", "Zn", "Zn", "Te", "Te", "Zn", "Te", "Te", "Te", "Te", "Te", "Te", "Zn", "Zn", "Zn", "Zn", "Te", "Te", "Te", "Te", "Zn", "Zn", "Zn", "Zn", "Te", "Te", "Te", "Te", "Zn", "Zn", "Zn", "Zn", "Te", "Te", "Te", "Te", "Zn", "Zn", "Zn", "Zn", "Te", "Te", "Te", "Te", "Zn", "Zn", "Zn", "Zn", "Te", "Te", "Te", "Te", "Zn", "Zn", "Zn", "Zn", "Te", "Zn", "Te", "Zn", "Te", "Zn", "Te", "Zn", "Zn", "Zn", "Zn", "Te", "Zn", "Te", "Te", "Te", "Te", "Te", "Te", "Zn", "Te", "Zn", "Zn", "Pt", "Pt", "Pt", "Pt", "Si", "Si", "Si", "Pt", "Pt", "Pt", "Si", "Si", "Si", "Pt", "Pt", "Pt", "Pt", "Pt", "Pt", "Si", "Si", "Si", "Mo", "Mo", "Mo", "Si", "Si", "Si", "Si", "Si", "Si", "Mo", "Mo", "Mo", "Si", "Si", "Si", "Si", "Si", "Si", "Pt", "Pt", "Pt", "Pt", "Pt", "Pt", "Si", "Si", "Si", "Pt", "Pt", "Pt", "Pt", "Pt", "Pt", "Si", "Si", "Si", "Si", "Si", "Si"], "cartesian_positions_angstrom": [[-3.249, 3.493, -16.781], [-6.139, 5.568, -16.764], [-0.402, 1.432, -16.738], [-3.128, 9.85, -16.089], [2.602, 5.756, -16.025], [-0.188, 7.764, -16.099], [-1.646, 5.804, -15.593], [-4.526, 7.846, -15.603], [1.248, 3.716, -15.549], [-1.198, 3.343, -15.311], [-4.051, 5.404, -15.311], [1.66, 1.302, -15.265], [4.401, 8.223, -14.92], [2.026, 8.046, -14.935], [1.464, 10.34, -14.817], [-0.86, 9.898, -14.836], [4.863, 5.909, -14.852], [7.253, 6.1, -14.782], [-2.232, 7.869, -14.386], [-5.832, 5.861, -13.831], [-0.205, 1.754, -13.782], [-3.023, 3.821, -13.804], [2.893, 3.327, -13.59], [2.166, 5.565, -13.601], [-3.442, 9.648, -13.548], [-0.182, 7.319, -13.406], [-0.279, 4.778, -13.31], [3.068, 9.536, -12.923], [4.485, 5.851, -12.269], [-3.94, 5.518, -12.024], [-2.341, 1.883, -12.002], [1.912, 1.526, -11.989], [1.954, 7.517, -11.666], [-2.361, 7.718, -11.693], [-0.02, 4.659, -9.939], [0.008, 10.873, -9.928], [4.357, 4.653, -9.79], [-4.328, 4.519, -9.602], [-2.065, 3.083, -9.623], [2.122, 3.246, -9.544], [-2.06, 9.373, -9.519], [2.013, 9.321, -9.443], [-0.01, 6.02, -7.654], [0.01, 12.146, -7.639], [4.338, 6.126, -7.578], [-6.494, 7.645, -7.566], [6.518, 7.609, -7.541], [-4.314, 6.162, -7.542], [-2.129, 7.636, -7.55], [2.134, 7.589, -7.505], [-4.324, 4.586, -5.405], [0.0, 10.701, -5.405], [0.0, 4.586, -5.405], [4.324, 4.586, -5.405], [-2.162, 9.172, -5.405], [2.162, 3.057, -5.405], [2.162, 9.172, -5.405], [-2.162, 3.057, -5.405], [-2.162, 7.643, -3.243], [2.162, 1.529, -3.243], [2.162, 7.643, -3.243], [-2.162, 1.529, -3.243], [-8.647, 6.115, -3.243], [4.324, 6.115, -3.243], [-4.324, 6.115, -3.243], [0.0, 6.115, -3.243], [0.0, 10.701, -1.081], [4.324, 4.586, -1.081], [-4.324, 4.586, -1.081], [0.0, 4.586, -1.081], [2.162, 3.057, -1.081], [-2.162, 3.057, -1.081], [-2.162, 9.172, -1.081], [2.162, 9.172, -1.081], [2.162, 1.529, 1.081], [-2.162, 1.529, 1.081], [-2.162, 7.643, 1.081], [2.162, 7.643, 1.081], [4.324, 6.115, 1.081], [0.0, 6.115, 1.081], [-8.647, 6.115, 1.081], [-4.324, 6.115, 1.081], [4.324, 4.586, 3.243], [0.0, 4.586, 3.243], [0.0, 10.701, 3.243], [-4.324, 4.586, 3.243], [-2.162, 3.057, 3.243], [2.162, 9.172, 3.243], [2.162, 3.057, 3.243], [-2.162, 9.172, 3.243], [-2.162, 1.529, 5.405], [2.162, 7.643, 5.405], [2.162, 1.529, 5.405], [-2.162, 7.643, 5.405], [0.0, 6.115, 5.405], [-4.324, 6.115, 5.405], [4.324, 6.115, 5.405], [0.0, 0.0, 5.405], [0.04, 4.481, 7.426], [2.182, 9.268, 7.461], [-4.282, 4.607, 7.568], [-2.187, 9.206, 7.569], [-0.01, 10.716, 7.56], [-2.154, 3.041, 7.568], [4.295, 4.579, 7.593], [2.198, 2.904, 7.735], [0.053, 6.232, 9.348], [4.276, 6.337, 9.568], [-8.541, 6.191, 9.637], [2.139, 7.812, 9.623], [-4.348, 6.08, 9.771], [-2.169, 7.618, 9.74], [-2.088, 1.556, 9.763], [-6.412, 7.629, 10.064], [0.536, 4.487, 11.238], [-4.281, 4.252, 11.769], [4.086, 4.786, 11.878], [-1.598, 3.125, 11.9], [-0.207, 10.897, 12.035], [1.278, 6.85, 12.109], [-1.797, 8.398, 12.19], [2.193, 1.878, 13.426], [6.181, 4.816, 13.458], [3.556, 6.811, 13.508], [0.457, 8.753, 13.485], [2.771, 9.103, 13.723], [5.943, 7.234, 13.938], [-7.769, 6.137, 13.945], [-0.544, 2.115, 14.076], [-5.284, 5.35, 14.021], [-2.685, 3.954, 14.096], [-4.396, 7.682, 14.406], [1.233, 3.838, 14.381], [-1.518, 5.901, 14.42], [-2.113, 8.167, 14.639], [0.81, 6.171, 14.635], [3.7, 4.084, 14.63], [7.422, 6.019, 15.611], [1.385, 10.33, 15.602], [4.335, 8.225, 15.631], [0.092, 8.259, 15.869], [2.979, 6.167, 15.834], [-2.739, 10.244, 15.839], [-0.518, 4.288, 16.3], [2.411, 2.279, 16.285], [-3.399, 6.322, 16.349], [-5.822, 5.938, 16.375], [-0.05, 1.845, 16.434], [-2.964, 3.895, 16.456], [5.44, 6.511, 17.083], [-0.392, 10.539, 17.184], [2.428, 8.602, 17.134], [3.99, 4.525, 17.532], [-1.801, 8.577, 17.588], [1.086, 6.573, 17.567], [-1.34, 6.158, 17.693], [1.545, 4.14, 17.662], [-4.237, 8.196, 17.7], [-1.471, 2.921, 18.325], [-7.212, 7.02, 18.323], [-4.37, 4.968, 18.333], [4.793, 8.736, 18.338], [7.696, 6.697, 18.339], [1.915, 10.783, 18.349], [-0.221, 4.683, 19.231], [2.663, 2.686, 19.241], [-3.106, 6.723, 19.245], [2.755, 5.86, 19.462], [-2.987, 9.958, 19.465], [-0.125, 7.882, 19.477], [5.157, 6.194, 19.546], [-0.592, 10.261, 19.59], [2.259, 8.218, 19.595], [-2.836, 4.113, 20.412], [0.096, 2.078, 20.391], [-5.66, 6.136, 20.386], [4.429, 8.238, 20.806], [7.324, 6.213, 20.773], [1.589, 10.278, 20.83], [-1.516, 5.92, 21.227], [1.374, 3.887, 21.249], [-4.389, 8.015, 21.206]]}}], "notes_on_the_results": {"notes": ["the search could add or remove atoms at the chemical potentials given, as if from a reservoir, and the interface energy includes what that gained; had the two crystals been their only source, with pure elements left over, the same cells would give 2.00 J/m², or less if those elements reacted in turn", "the calculated gap is 0.2 to 0.4 eV narrower than the measured one"]}, "run_times": ["structure search with the learned potential PET-MAD, 2 runs (182 to 184 atoms): 1,174 to 1,390 s each on 16 vCPUs (AMD EPYC).", "r²SCAN relaxation in our DFT code, 2 runs (182 to 184 atoms): 359 to 626 s each on 16 vCPUs (AMD EPYC).", "r²SCAN single point in our DFT code (184 atoms): 2,316 s on 60 vCPUs (Intel Xeon).", "r²SCAN single point in our DFT code (182 atoms): 615 s on 60 vCPUs (Intel Xeon)."]}